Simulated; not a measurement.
{"material": "AlN with B on 25% of the cation sites, with the dopants in quasi-random arrangement 3, stress-free", "series": ["AlN with 12 B on cation sites, in a cell of 48 formula units, stress-free: the dopants' arrangement changes", "AlN with 12 X on cation sites, in a cell of 48 formula units, with the dopants in quasi-random arrangement 3, stress-free: the element X changes", "AlN with n B on cation sites, in a cell of 48 formula units, with the dopants in quasi-random arrangement 3, stress-free: the number n changes"], "method": "Plane-wave PAW DFT in our DFT code, with static nuclei, in a neutral periodic cell of 48 formula units, Al36B12N48. Structures were searched with the learned potential PET-MAD, which also proposed the steps, and relaxed on r²SCAN+rVV10's forces at the k-point (¼, ¼, ¼). Values in r²SCAN, PBEsol and LDA are each relaxed again in that functional, on its own lattice, and HSE06's are single points on the r²SCAN+rVV10 structures. Energies, gaps and charges are taken on four k-points that include Γ, after a search for lower electronic states, which also tries spin in the main method, and in the others if the gap is narrow. A gap is between the last filled and the first empty level there, a defect's included. The smooth cutoff is centred at 570 eV, or 510 eV in HSE06. The cell's size and c/a are free, and it keeps its hexagonal shape. The cations are in one fixed quasi-random arrangement. Coordinations are Hoppe's effective ones, with their weighted bond lengths. The dopants' and vacancies' sites aren't searched again in the reversed state, so it can differ in energy. Uniform reversal is a climbing elastic band on which the columns of atoms along c are held in step. The atoms are otherwise free. A barrier is its top over the starting state. That top wasn't tested for a second unstable direction, so a lower way may lie beside it. The polarisation is half the charge that a reversal moves along c, by Berry phases. Those phases, and the images' and the reversed state's energies, are at (¼, ¼, ¼). The steepest slope is the field along c at which the band's own path would run downhill throughout. Nothing is relaxed in a field, so it only estimates the intrinsic coercive field. Real films switch by nuclei and moving walls, at lower fields. The free path holds no atoms, and its barrier depends on the cell's size. It was searched with PET-MAD, on which its way between the saddles rests. The other methods have only the saddle that is highest in the main one.", "known_errors": ["The checks against measurements give mean differences, for r²SCAN+rVV10 unless another method is named. Our marks were set beforehand. A value's is in brackets, and changes between compositions or stresses have to be within 50% of their size, with 80% going the right way.", "The polarisation, against the remanent one of AlScN, AlBN, AlYN, AlGdN, GaScN and ZnMgO films: 7% off on 15 values (mark 10%); the changes are 37% off; 6 of 6 go the right way. This met our marks.", "The steepest slope of a uniform reversal's energy against its polarisation, in stress-free cells, against alloy films' coercive fields: 4.0 times as large on 9 values (mark 50%). This missed our marks. In clamped AlScN it's 6 times. Films switch by nuclei and moving walls.", "That slope's relative changes, against those of coercive fields: the changes are 39% off; 12 of 14 go the right way. This met our marks.", "Barriers have no measured values. Other dopants weren't checked, nor the effects of vacancies.", "VASP's r²SCAN+rVV10 differs by 1% on 6 barriers (of 228 meV per formula unit on average).", "In undoped crystals, on 24 barriers (of 409 meV per formula unit on average), the differences from the RPA are 3% for r²SCAN+rVV10, 4% for r²SCAN, 8% for PBEsol, 4% for LDA and 2% for HSE06.", "The free path is searched twice, the second time harder, and the lower sound one is kept. ", "Our DFT code warns that the Berry phases' mesh is coarse, but 2×2×4 k-points changed 7 polarisations by 0.2% at most.", "Another quasi-random arrangement of the dopants changed 12 uniform barriers by 4% on average, and 19 meV per formula unit at most."], "starting_state": {"r²SCAN+rVV10": {"a_A": 2.999, "c_A": 4.771, "c_over_a": 1.591, "mean_u": 0.3778, "least_and_most_buckling_of_a_column_A": [0.45, 0.82], "volume_per_cation_site_A3": 18.58, "by_element": {"Al": {"coordination": 4.0, "bond_A": 1.871, "bader_charge_e": 2.5}, "B": {"coordination": 3.6, "bond_A": 1.609, "bader_charge_e": 2.21}, "N": {"coordination": 3.4, "bond_A": 1.762, "bader_charge_e": -2.43}}}, "gap_eV": {"r²SCAN+rVV10": 4.1, "HSE06": 4.86}}, "uniform_reversal": {"by the layered hexagonal structure": {"motion": "Each buckled layer flattens, and buckles the other way.", "barrier_meV_per_formula_unit": {"r²SCAN+rVV10": 325.2, "r²SCAN": 325.9, "PBEsol": 309.9, "LDA": 322.4, "HSE06": 327.5}, "polarisation_uC_per_cm2": {"r²SCAN+rVV10": 150.3, "r²SCAN": 150.1, "PBEsol": 149.2, "LDA": 151.2}, "steepest_slope_as_a_field_there_and_back_MV_per_cm": {"r²SCAN+rVV10": [45.0, 47.3], "r²SCAN": [45.9, 47.8], "PBEsol": [40.0, 46.0], "LDA": [39.4, 47.6]}, "reversed_state's_energy_meV_per_formula_unit": {"r²SCAN+rVV10": -6.8, "r²SCAN": -8.6, "PBEsol": -1.2, "LDA": 2.3}, "r²SCAN+rVV10": {"anions'_mean_travel_against_the_cations_A": 1.166, "effective_charge_of_an_anion_over_that_travel_e": -2.99, "images": {"charge_switched_uC_per_cm2": [0.0, 3.0, 6.8, 11.2, 19.4, 33.7, 54.7, 80.4, 106.4, 131.3, 139.1, 157.6, 182.3, 200.1, 222.6, 247.7, 267.9, 281.4, 290.8, 297.4, 300.7], "energy_meV_per_formula_unit": [0.0, 6.3, 23.7, 44.7, 89.0, 154.4, 228.3, 288.6, 319.1, 325.2, 319.6, 321.1, 324.9, 320.7, 295.9, 234.1, 153.9, 81.1, 31.1, 3.3, -6.8], "largest_force_left_eV_per_A": 0.08}}, "top": {"r²SCAN+rVV10": {"a_A": 3.094, "c_A": 4.469, "c_over_a": 1.444, "mean_u": 0.4837, "least_and_most_buckling_of_a_column_A": [0.03, 0.16], "volume_per_cation_site_A3": 18.53, "by_element": {"Al": {"coordination": 4.0, "bond_A": 1.892, "bader_charge_e": 2.52}, "B": {"coordination": 2.9, "bond_A": 1.525, "bader_charge_e": 2.24}, "N": {"coordination": 2.7, "bond_A": 1.697, "bader_charge_e": -2.45}}}, "gap_eV": {"r²SCAN+rVV10": 3.44, "HSE06": 4.19}}}}, "lowest_free_path_found": {"search": "PET-MAD relaxed 10 paths, towards 1 reversed state. The one that was kept, by its r²SCAN+rVV10 top, began as the route by the layered hexagonal structure, taken by single columns. It has 21 high summits in PET-MAD, of which r²SCAN+rVV10 refined 1.", "barrier_meV_per_formula_unit": {"r²SCAN+rVV10": 79.0, "r²SCAN": 75.2, "PBEsol": 79.0, "LDA": 84.5, "HSE06": 76.6}, "r²SCAN+rVV10": {"barrier_eV_per_cell": 3.79, "barrier_over_the_lowest_uniform_one": 0.24, "columns_at_the_top": {"under a fifth of the way": 10, "on their way": 1, "over four fifths of the way": 13}}, "top": {"r²SCAN+rVV10": {"a_A": 3.004, "c_A": 4.852, "c_over_a": 1.615, "mean_u": 0.5147, "least_and_most_buckling_of_a_column_A": [-0.74, 0.81], "volume_per_cation_site_A3": 18.96, "by_element": {"Al": {"coordination": 3.9, "bond_A": 1.869, "bader_charge_e": 2.5}, "B": {"coordination": 3.6, "bond_A": 1.597, "bader_charge_e": 2.22}, "N": {"coordination": 3.3, "bond_A": 1.751, "bader_charge_e": -2.43}}}, "gap_eV": {"r²SCAN+rVV10": 4.28, "HSE06": 5.05}}}, "changes": {"from": "AlN with B on 25% of the cation sites, stress-free", "the barrier to uniform reversal by the layered hexagonal structure, in meV per formula unit": {"r²SCAN+rVV10": 24.6, "r²SCAN": 26.4, "PBEsol": 22.6, "LDA": 25.2, "HSE06": 24.1, "methods_agree_on_the_sign": "yes"}, "the barrier on the lowest free path found, in meV per formula unit": {"r²SCAN+rVV10": 14.8, "r²SCAN": 15.8, "PBEsol": 14.1, "LDA": 14.7, "HSE06": 16.4, "methods_agree_on_the_sign": "yes"}, "the polarisation that reverses by the layered hexagonal structure, in μC/cm²": {"r²SCAN+rVV10": 5.3, "r²SCAN": 5.3, "PBEsol": 5.1, "LDA": 4.7, "methods_agree_on_the_sign": "yes"}}, "r²SCAN+rVV10_structure_at_the_top_by_the_layered_hexagonal_structure": {"cell_A": [[9.283, 0.0, 0.0], [0.0, 10.72, 0.0], [0.0, 0.0, 8.938]], "fractional_positions": {"Al": "0.0026 0.9934 0.9732; 0.1657 0.2520 0.9949; 0.9959 0.1673 0.2246; 0.1732 0.4403 0.2227; 0.0131 0.9916 0.4716; 0.1753 0.2496 0.4567; 0.0036 0.1684 0.7267; 0.1613 0.4210 0.7234; 0.9881 0.5151 0.0044; 0.9921 0.5163 0.4350; 0.2023 0.7616 0.4550; 0.9990 0.6698 0.7001; 0.1726 0.9048 0.7186; 0.3269 0.9794 0.9736; 0.5122 0.2408 0.9714; 0.3341 0.1468 0.2140; 0.5048 0.4104 0.2252; 0.4962 0.2411 0.4841; 0.3320 0.1600 0.7422; 0.5050 0.4186 0.7214; 0.3327 0.4951 0.9665; 0.4935 0.9093 0.2072; 0.3411 0.5195 0.4782; 0.3247 0.6755 0.7830; 0.5088 0.9107 0.7475; 0.8223 0.2560 0.9721; 0.6591 0.9932 0.4703; 0.8327 0.2375 0.4830; 0.6670 0.1567 0.7176; 0.8333 0.4208 0.6722; 0.8457 0.7531 0.9693; 0.6816 0.6568 0.1975; 0.8364 0.9170 0.2266; 0.6549 0.5209 0.4670; 0.6685 0.6632 0.7469; 0.8323 0.9159 0.7193", "B": "0.1469 0.7442 0.9776; 0.9954 0.6924 0.2478; 0.1548 0.9080 0.2238; 0.3374 0.9922 0.4797; 0.5486 0.7612 0.9811; 0.3633 0.6526 0.1423; 0.5016 0.7634 0.4669; 0.6805 0.0004 0.9761; 0.6586 0.1638 0.2352; 0.7806 0.3872 0.2813; 0.6736 0.4937 0.9799; 0.8154 0.7603 0.4743", "N": "0.0217 0.9913 0.2148; 0.1736 0.2580 0.2276; 0.0020 0.1621 0.4527; 0.1724 0.4314 0.4532; 0.0026 0.9996 0.7155; 0.1715 0.2512 0.7083; 0.9957 0.1679 0.9840; 0.1556 0.4180 0.9777; 0.0152 0.5479 0.2246; 0.1334 0.7726 0.2483; 0.9441 0.6806 0.4691; 0.1984 0.9331 0.4846; 0.9957 0.5012 0.7009; 0.1786 0.7375 0.6662; 0.0191 0.6765 0.9425; 0.1565 0.8815 0.9405; 0.3033 0.9711 0.1838; 0.5178 0.2316 0.2118; 0.3407 0.1343 0.4595; 0.4902 0.4109 0.4605; 0.3409 0.9924 0.7493; 0.4973 0.2495 0.7274; 0.3330 0.1618 0.9804; 0.5292 0.4231 0.9722; 0.3516 0.5213 0.1935; 0.4937 0.7336 0.1397; 0.3831 0.6826 0.4343; 0.4784 0.9072 0.4578; 0.3357 0.5049 0.7364; 0.5017 0.7454 0.7840; 0.2854 0.6678 0.9845; 0.5475 0.9152 0.9841; 0.6659 0.0222 0.2420; 0.7981 0.2520 0.2258; 0.6639 0.1637 0.4914; 0.8304 0.4074 0.4503; 0.6647 0.9889 0.6861; 0.8352 0.2537 0.7161; 0.6716 0.1381 0.9459; 0.8099 0.4304 0.9869; 0.6802 0.4885 0.2506; 0.8524 0.7470 0.1869; 0.6578 0.7071 0.4597; 0.8369 0.8992 0.4570; 0.6655 0.5064 0.6774; 0.8303 0.7524 0.7408; 0.6778 0.6446 0.9749; 0.8175 0.9312 0.9755"}}, "run_times": ["one route's r²SCAN+rVV10 relaxations and elastic bands in our DFT code, with starts and steps from PET-MAD (96 atoms): 3,201 s on 8 vCPUs (AMD EPYC 9755).", "a search for paths with PET-MAD, and its r²SCAN+rVV10 saddles in our DFT code, 2 runs (96 atoms): 2,637 to 6,094 s each on 16 vCPUs (AMD EPYC, Intel Xeon).", "r²SCAN+rVV10 single points in our DFT code, with a search for lower electronic states and Bader charges (96 atoms): 1,113 s on 8 vCPUs (Intel Xeon).", "the phases, bands and saddle relaxed again in r²SCAN, in our DFT code, with steps from PET-MAD (96 atoms): 660 s on 8 vCPUs (Intel Xeon).", "r²SCAN single points in our DFT code, with a search for lower electronic states (96 atoms): 102 s on 8 vCPUs (Intel Xeon).", "the phases, bands and saddle relaxed again in PBEsol, in our DFT code, with steps from PET-MAD (96 atoms): 654 s on 8 vCPUs (AMD EPYC).", "PBEsol single points in our DFT code, with a search for lower electronic states (96 atoms): 58 s on 8 vCPUs (Intel Xeon).", "the phases, bands and saddle relaxed again in LDA, in our DFT code, with steps from PET-MAD (96 atoms): 2,554 s on 8 vCPUs (Intel Xeon).", "LDA single points in our DFT code, with a search for lower electronic states (96 atoms): 58 s on 8 vCPUs (Intel Xeon).", "HSE06 single points in our DFT code, with a search for lower electronic states (96 atoms): 1,414 s on 16 vCPUs (Intel Xeon).", "r²SCAN+rVV10 single points in our DFT code, with a search for lower electronic states and Berry phases (96 atoms): 193 s on 16 vCPUs (AMD EPYC 9755).", "r²SCAN single points in our DFT code, with a search for lower electronic states and Berry phases (96 atoms): 370 s on 8 vCPUs (Intel Xeon).", "PBEsol single points in our DFT code, with a search for lower electronic states and Berry phases (96 atoms): 151 s on 8 vCPUs (Intel Xeon).", "LDA single points in our DFT code, with a search for lower electronic states and Berry phases (96 atoms): 82 s on 8 vCPUs (AMD EPYC)."]}